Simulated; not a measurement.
{"formula": "Ta3B2", "space_group": "P4/mbm", "property": "Raman spectrum", "method": {"name": "harmonic modes at Γ, from force constants by perturbation theory in r²SCAN", "program": "The DFT code, with our own scripts for the modes and their symmetries", "known_error": "In our tests on 8 metals, half of 23 measured Raman lines were met within 2.1%, but three were 13 to 15% off."}, "notes": ["The lines' areas aren't calculated.", "The k-points can move a metal's low modes far: in our tests a denser mesh raised one by half in one metal, and made a large imaginary one real in another.", "The values leave out spin–orbit coupling."], "caution": "Some of these results are doubtful; see the notes after them.", "values": {"lines_allowed_by_symmetry": 8, "strongest_line_cm-1": null, "strongest_line_percent_of_area": null, "strongest_line_efficiency_1e-9_per_cm_per_sr": null, "total_efficiency_1e-9_per_cm_per_sr": null, "lines": [{"frequency_cm-1": 145, "symmetry": "A1g", "kinetic_energy_and_motion": "Ta 99%"}, {"frequency_cm-1": 154, "symmetry": "B1g", "kinetic_energy_and_motion": "Ta 99%"}, {"frequency_cm-1": 155, "symmetry": "Eg", "kinetic_energy_and_motion": "Ta 100%"}, {"frequency_cm-1": 188, "symmetry": "B2g", "kinetic_energy_and_motion": "Ta 100%"}, {"frequency_cm-1": 507, "symmetry": "Eg", "kinetic_energy_and_motion": "B 100%; turns B₂ groups"}, {"frequency_cm-1": 558, "symmetry": "A1g", "kinetic_energy_and_motion": "B 99%; stretches B–B"}, {"frequency_cm-1": 577, "symmetry": "B1g", "kinetic_energy_and_motion": "B 99%; turns B₂ groups"}, {"frequency_cm-1": 613, "symmetry": "B2g", "kinetic_energy_and_motion": "B 100%; stretches B–B"}], "optical_modes_by_where_symmetry_allows_them": {"Raman": "2A1g + 2B1g + 2B2g + 2Eg", "infrared": "2A2u + 5Eu", "neither Raman nor infrared": "A1u + 2A2g + 2B1u"}}, "structure": {"cell": {"a": 6.183, "c": 3.286}, "sites": [["Ta", "2a", 0, 0, 0], ["Ta", "4h", 0.177, 0.677, 0.5], ["B", "4g", 0.3915, 0.8915, 0]], "relaxed_in": "r²SCAN", "starting_structure": "a calculated one from the Materials Project"}, "ground_state": {"method": "r²SCAN", "program": "dft", "energy_above_hull_meV_per_atom": 0, "magnetic_order": "none"}, "notes_on_the_results": {"notes": ["In r²SCAN the crystal has no gap, so any laser would be in resonance.", "A separate calculation of its harmonic spectrum, by frozen waves, found no imaginary mode at its own wavevectors."]}, "run_times": {"this_property": ["r²SCAN DFPT Γ-point phonons with their ground state (10 atoms, 704 k-points): 2.9 min on 16 vCPUs (AMD EPYC)."]}}